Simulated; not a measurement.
{"step": "SiH4* + Br* → SiH3* + HBr*", "face": "ZrSi₂(021)", "about": "Part of a network of reactions for the thermal atomic layer deposition of ZrSi2 on itself. The slab was cut from the crystal at rev-vdW-DF2's lattice (a = 3.698, b = 14.789, c = 3.674 Å), and is 8.9 Å thick, with its lowest 56% of atoms held and Si outermost. In rev-vdW-DF2 it had the lowest surface energy, by only 2.8%, of 36 endings of 9 low-index faces that aren't polar, each in its smallest cell, at chemical potentials midway between those of the film's equilibria with its two neighbouring solids. In rev-vdW-DF2's tests of this slab with Cl, CO and an adatom, a finer k-mesh than the energies' moved an energy of adsorption by up to 0.02 eV (1.3%), a wider cell (where the site was the same) by 0.03 eV (2.3%), and more held layers by 0.10 eV (7.1%), where the percentages are of those energies' mean size. By rev-vdW-DF2's static energies this ending would take up more Si even at the film's Si-poor limit, so a lone fragment here binds to a face that would probably be partly covered.", "method": "Plane-wave PAW DFT in our DFT code. rev-vdW-DF2 made the structures and vibrations, from starts that learned potentials proposed, and r²SCAN+rVV10, optB88-vdW and RPBE are single points on those structures. optB88-vdW is close kin to rev-vdW-DF2, so their agreement shows little, and RPBE has no dispersion, so it binds large fragments too weakly. A star marks what is adsorbed. Each fragment is alone in its cell on a clean face, where a film that grows is crowded and rough. Energies are electronic, with no zero-point energy unless they say so. The slab is Zr18Si36, with its lowest 30 atoms held, in a cell of 0.92 nm² by 27.5 Å, with a dipole correction. Its k-mesh is 2×2 shifted for structures and 3×3 for energies, which are extrapolated from a Gaussian smearing of 0.2 eV. Each energy had a search for lower electronic states. rev-vdW-DF2's also tested for a magnet, and the other methods have spin only where it found one. Wavenumbers are with the slab held still, so by the reduced mass the stretch of a bond to one of its atoms is too low, by up to about half where that atom is much the lighter. Reactants and products are each at their lowest found, and apart, from runs that aren't among those timed here. For a metal complex that any cycle doses, a whole silane, H2, O2, O3 and N2O, that is only among the forms in which it lands from the gas. Atoms count as bonded within 1.22 times the sum of their covalent radii plus 0.1 Å, and hollows of different stacking aren't told apart.", "search": "The learned potential PET-MAD began 36 scans and 80 guesses with the bonds half made, and refined the lowest. Another learned potential climbed from 32 copies of the lowest tops. DFT tried 3 of the lowest paths, and a lower one may exist. Moves between sites and conformers are taken to be faster than the step. One calculator jumped between all these structures, which is the likely cause of any warning on its trajectory's energy.", "known_errors": ["Against 15 barriers of small molecules on Ru, Rh, Ir and NiAl, derived from measurements (three are those of functionals that match molecular beams, one of them RPBE), the mean absolute error was 0.41 eV (46% of the mean size) in rev-vdW-DF2, 0.50 (55%) in r²SCAN+rVV10, 0.35 (39%) in optB88-vdW and 0.16 (18%) in RPBE. On average rev-vdW-DF2 put the 7 from the gas 0.56 eV (77%) too low, the 5 splittings on the surface 0.29 eV (31%) too low and the 3 recombinations 0.28 eV (22%) too high. In rev-vdW-DF2, 29 differences between them of over 0.2 eV (0.87 on average) were 58% off, and 86% had the right sign. So rev-vdW-DF2 missed our pass mark (0.2 eV and 25%, with differences under 50% off and 85% right in sign). RPBE met it. Trends between faces are barely tested. No measured case had a halogen, a precursor or a large ligand, or was on Mo or a silicide.", "A random 162 steps were searched again on PET-MAD alone, about three times as hard and from another seed. In rev-vdW-DF2 its top was over 0.1 eV lower (about 14% of a typical barrier) in 24, and that much higher in 11. Only 10 of the lower ones were converged saddles that lead to the products, and those were at most 0.5 eV lower.", "As a test of the program alone, VASP made r²SCAN+rVV10 single points on the same structures for 1099 steps of smaller fragments without spin. Its barriers differed from our DFT code's by a mean 0.004 eV (0.6% of their mean size), and by at most 0.03."], "outcome": "The top is a saddle that was converged on DFT's forces, with a negative curvature along its mode. DFT relaxations from its two sides gave the structures before and after it. Those could stop at 0.05 eV/Å, so either may be a shelf and no true minimum.", "top_above_the_reactants_eV": {"r²SCAN+rVV10": 1.95, "optB88-vdW": 1.86, "RPBE": 1.7}, "reaction_energy_eV": {"rev-vdW-DF2": 0.68, "r²SCAN+rVV10": 0.7, "optB88-vdW": 0.74, "RPBE": 0.66, "range": "0.08 eV, 12% of their mean size (0.06 eV without RPBE)", "signs": "agree"}, "rates": {"about": "By transition-state theory, at kT/h over the highest in free energy of the top and the two sides, with no tunnelling, diffusion or count of equivalent paths. Where two fragments meet, a constant is per site, and is to be multiplied by both coverages. The adsorbate's atoms vibrate harmonically on a rigid slab, with imaginary modes and those under 50 cm⁻¹ raised to that, which understates the entropy of what is loosely bound.", "°C": [200, 300, 400], "forward": {"rev-vdW-DF2_zero_point_change_to_the_top_eV": -0.13, "rev-vdW-DF2_prefactor_over_the_top_at_300_°C_per_s": "6.0e+12", "log10_rate_constant_per_s": {"rev-vdW-DF2": [-5.3, -2.1, 0.2], "r²SCAN+rVV10": [-6.7, -3.2, -0.8], "optB88-vdW": [-5.7, -2.4, -0.1], "RPBE": [-4.1, -1.1, 1.0], "range": [2.6, 2.1, 1.8], "range_without_RPBE": [1.4, 1.1, 1.0]}}, "backward": {"rev-vdW-DF2_zero_point_change_to_the_top_eV": -0.1, "rev-vdW-DF2_prefactor_over_the_top_at_300_°C_per_s": "1.3e+13", "log10_rate_constant_per_s": {"rev-vdW-DF2": [1.9, 3.9, 5.4], "r²SCAN+rVV10": [0.8, 3.0, 4.6], "optB88-vdW": [2.2, 4.1, 5.5], "RPBE": [3.0, 4.8, 6.1], "range": [2.2, 1.8, 1.5], "range_without_RPBE": [1.4, 1.1, 0.9]}}}, "in_rev-vdW-DF2": {"apart": {"SiH4*": "Si to 1 Zr; H to 1 Zr", "Br*": "Br to 1 Si and 1 Zr", "HBr*": "Br to 1 Zr", "SiH3*": "Si to 1 Si and 1 Zr; H to 1 Zr"}, "along_the_path": {"before": {"eV_against_the_top_on_the_structures_mesh": -1.62, "parting_Si1–H5_Å": 1.49, "forming_H5–Br6_Å": 3.47, "bonded": "Br to 1 Si and 1 Zr"}, "top": {"eV_against_the_top_on_the_structures_mesh": 0.0, "parting_Si1–H5_Å": 1.94, "forming_H5–Br6_Å": 1.64, "bonded": "Si to 1 Si; Br to 1 Zr"}, "after": {"eV_against_the_top_on_the_structures_mesh": -0.59, "parting_Si1–H5_Å": 3.14, "forming_H5–Br6_Å": 1.47, "bonded": "Si to 1 Si and 1 Zr; H to 1 Zr; Br to 1 Zr"}}, "at_the_top": {"bonds_to_the_slab_Å": {"Si1–Si(s)": [2.51], "Br6–Zr(s)": [2.81]}, "own_bonds_Å": {"Si1–H2": 1.5, "Si1–H3": 1.5, "Si1–H4": 1.5, "H5–Br6": 1.64}, "bader_charge_e": -0.25, "bader_charges_e": {"Si1": 1.93, "H2": -0.62, "H3": -0.64, "H4": -0.63, "H5": 0.03, "Br6": -0.32}, "work_function_eV": {"clean": 4.95, "with_it": 4.78}, "d_band_centre_of_the_bonded_atoms_when_clean_eV": 1.31, "largest_move_of_a_slab_atom_Å": 0.2, "wavenumbers_cm-1": "426i 35 52 66 116 128 208 242 388 444 609 812 871 883 998 2092 2102 2141", "structure_Å": "Si1 0.00 0.00 2.44; H2 0.40 -0.75 3.68; H3 0.13 1.47 2.67; H4 -1.44 -0.33 2.22; H5 1.85 -0.41 2.02; Br6 3.47 -0.57 1.76; Si(s) 0.61 -0.54 0.07; Zr(s) 3.14 -0.01 -0.97"}}, "notes": ["SiH4* is taken as it lands from the gas, with no full bond from its Si to the slab. A form with one may be much lower, and may be the one in which it lands on another face."], "run_times": ["a search for a fragment's poses with the learned potential PET-MAD (59 atoms): 126 s on 16 vCPUs (Intel Xeon).", "a search for a step's saddles with the learned potential PET-MAD (60 atoms): 2,348 s on 16 vCPUs (AMD EPYC).", "rev-vdW-DF2 search for a saddle and its ends in our DFT code, with the learned potential PET-MAD choosing the steps, 2 runs (60 atoms): 458 to 2,477 s each on 16 vCPUs (Intel Xeon).", "rev-vdW-DF2 relaxation of a slab in our DFT code (54 atoms): 18 s on 16 vCPUs (AMD EPYC).", "rev-vdW-DF2 single point on a slab in our DFT code, with a search for lower electronic states, 3 runs (54 to 60 atoms): 10 to 458 s each on 16 vCPUs (AMD EPYC, Intel Xeon).", "r²SCAN+rVV10 single point on a slab in our DFT code, with a search for lower electronic states, 2 runs (54 to 60 atoms): 92 to 227 s each on 16 vCPUs (AMD EPYC, Intel Xeon).", "optB88-vdW single point on a slab in our DFT code, with a search for lower electronic states, 2 runs (54 to 60 atoms): 32 to 75 s each on 16 vCPUs (AMD EPYC, Intel Xeon).", "RPBE single point on a slab in our DFT code, with a search for lower electronic states, 2 runs (54 to 60 atoms): 31 to 42 s each on 16 vCPUs (Intel Xeon).", "searches for saddles and their ends with a learned potential, and not DFT (60 atoms): 31 s on one shared H100.", "rev-vdW-DF2 force constants of an adsorbate by finite differences in our DFT code (60 atoms): 280 s on 16 vCPUs (AMD EPYC)."]}